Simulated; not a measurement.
{"fragment": "Cl", "formula": "Cl", "covered_by": "PF3*, 5 in the cell, or 4.0 a nm²", "face": "tetragonal MoSi₂(112)", "about": "Part of a network of reactions for the thermal atomic layer deposition of MoSi2 on itself. The slab was cut from the crystal at rev-vdW-DF2's lattice (a = 3.215, c = 7.867 Å), and is 8.3 Å thick, with its lowest 57% of atoms held and Si outermost. In rev-vdW-DF2 it had the lowest surface energy of 19 endings of 9 low-index faces that aren't polar, each in its smallest cell, at chemical potentials midway between those of the film's equilibria with its two neighbouring solids. In rev-vdW-DF2's tests of this slab with Cl, CO and an adatom, a finer k-mesh than the energies' moved an energy of adsorption by up to 0.02 eV (1.8%), a wider cell (where the site was the same) by 0.03 eV (2.3%), and more held layers by 0.09 eV (7.4%), where the percentages are of those energies' mean size. Its outer atoms shift off their symmetric places, in patterns that lie within 0.02 eV a cell of one another. The film is taken to be this form of the crystal, though it may grow in another, or be amorphous.", "method": "Plane-wave PAW DFT in our DFT code. rev-vdW-DF2 made the structures and vibrations, from starts that learned potentials proposed, and r²SCAN+rVV10, optB88-vdW and RPBE are single points on those structures. optB88-vdW is close kin to rev-vdW-DF2, so their agreement shows little. RPBE has no dispersion, so it binds large fragments too weakly, to the slab and to each other. A star marks what is adsorbed. Energies are electronic, with no zero-point energy unless they say so. PET-MAD ran with D3 dispersion. The slab is Mo24Si60, with its lowest 48 atoms held, in a cell of 1.24 nm² by 25 Å, with a dipole correction. Its k-mesh is 2×2 shifted for structures and 3×3 for energies, which are extrapolated from a Gaussian smearing of 0.2 eV. Each energy had a search for lower electronic states. rev-vdW-DF2's also tested for a magnet, and the other methods have spin only where it found one. In a bond or a structure the slab's atoms are marked (s) and the layer's (l), and z is from the slab's highest atom under the layer alone. Atoms count as bonded within 1.22 times the sum of their covalent radii plus 0.1 Å, and hollows of different stacking aren't told apart. Wavenumbers are with the slab held still, so by the reduced mass the stretch of a bond to one of its atoms is too low, by up to about half where that atom is much the lighter. The layer is held still too, so the stretch of a heavy atom's bond to one of its light atoms can be several times too low. The layer's copies are spectators, and whatever the equation names is added to them. Every structure has that same count, which stay whole on the slab but are arranged anew, and its energy is taken against the layer alone, as its own search arranged it, which needn't be the lowest way. What is added can squeeze the spectators into the rest of a small cell, which can cost more than on a wide face at this coverage. Only a metal atom that is added, bare or in a complex, may bond to spectators, and not if one of its ligands is their like. Any other bond to one counts as another species, and so as another step. Whether such a layer would form, or last at a process's temperature, isn't tested here.", "the_layer_alone_in_rev-vdW-DF2": {"copies_by_their_bonds": {"P to 1 Si": 3, "P to 1 Mo and 1 Si": 2}}, "known_errors": ["Against 9 binding energies of H, O and small molecules on Ru, Rh and Ir, derived from measurements, the mean absolute error was 0.33 eV (29% of the mean size) in rev-vdW-DF2, 0.49 (43%) in r²SCAN+rVV10, 0.33 (29%) in optB88-vdW and 0.29 (25%) in RPBE. In rev-vdW-DF2, all of them were too strong. RPBE's error is mostly that of NH₃ and two alkanes, which it binds too weakly or not at all. In rev-vdW-DF2, 7 differences between them of over 0.2 eV (0.61 on average) were 25% off, and 100% had the right sign. So rev-vdW-DF2 missed our pass mark (0.2 eV and 25%, with differences under 50% off and 85% right in sign). Trends between faces are barely tested. No measured case had a halogen, a precursor or a large ligand, or was on Mo or a compound.", "That check is of clean faces. Among spectators only two values were checked, water's binding among O on Ru and CO's barrier to burning among O on Rh (with 0.44 of a layer, against the measured 0.5), and the mean absolute error was 0.18 eV (20% of the mean size) in rev-vdW-DF2, 0.33 (37%) in r²SCAN+rVV10, 0.18 (21%) in optB88-vdW and 0.27 (30%) in RPBE. These are too few for a pass.", "A lower arrangement may exist. A fragment that is no step's reactant has seldom had such a start.", "Of 161 random states and tops on covered faces, a search twice as long from another seed found one lower by over 0.1 eV for 29 (18%), by 1.12 eV at most, and only a higher one for 25. It found one for 1 of the 2 that had none.", "In 14 random cases with no spin in the narrower cells, VASP's r²SCAN+rVV10 gave the saddles' heights over their two ends within 0.008 eV of this program's on average (1.0% of their mean size), and 0.04 eV at worst."], "search": "The learned potential PET-MAD relaxed 68 starts, and then 32 changes to the lowest. Some were set aside, as a spectator rose out of contact with the slab (7 starts); it bonded to a spectator (2 starts); a spectator broke up (1 start). Another learned potential relaxed the lowest again. DFT relaxed 5 of the proposed structures.", "reaction": "Cl(g) → Cl*", "its_energy_eV": {"covered": {"rev-vdW-DF2": -3.94, "r²SCAN+rVV10": -4.13, "optB88-vdW": -3.91, "RPBE": -3.54, "range": "0.59 eV, 15% of their mean size (0.22 eV without RPBE)", "signs": "agree"}, "clean": {"rev-vdW-DF2": -3.78, "r²SCAN+rVV10": -3.88, "optB88-vdW": -3.77, "RPBE": -3.45}}, "rise_from_the_clean_face_eV": {"rev-vdW-DF2": -0.17, "r²SCAN+rVV10": -0.26, "optB88-vdW": -0.15, "RPBE": -0.08, "range": "0.18 eV, 109% of their mean size (0.11 eV without RPBE)", "signs": "agree"}, "in_rev-vdW-DF2": {"bonded": "Cl to 1 Si", "bonded_on_the_clean_face": "Cl to 1 Si", "bonds_to_the_slab_Å": {"Cl1–Si(s)": [2.11]}, "bader_charge_e": -0.72, "work_function_eV": {"the_layer_alone": 4.81, "with_it": 4.76}, "to_the_nearest_spectators_Å": ["Cl1–F(l) 3.23", "Cl1–F(l) 3.67", "Cl1–P(l) 3.95"], "structure_Å": "Cl1 0.00 0.00 2.08; Si(s) 0.24 -0.01 -0.02; F(l) 3.05 -1.02 1.83; F(l) -2.27 -2.72 3.03; P(l) 2.13 3.31 2.32"}, "notes_on_the_results": {"doubts": ["Cl*, with the layer, moves an atom of the slab by about 1.34 Å, so it doesn't simply lie on the face as that was cut.", "In rev-vdW-DF2 3 of 5 starts of Cl* didn't stay as they were. The lowest of those bonded to a spectator, or changed or pushed off one, 0.13 eV above the given state."]}, "run_times": ["a search for a fragment's layers with the learned potential PET-MAD (112 atoms): 2,084 s on 16 vCPUs (AMD EPYC).", "anneals by molecular dynamics, and relaxations with a learned potential, and not DFT (104 atoms): 115 s on one shared H100.", "relaxations with a learned potential, and not DFT, 2 runs (104 to 105 atoms): 1 to 2 s each on one shared H100.", "rev-vdW-DF2 relaxation of a slab in our DFT code, 10 runs (104 to 105 atoms): 100 to 577 s each on 16 vCPUs (AMD EPYC, Intel Xeon).", "rev-vdW-DF2 single point on a slab in our DFT code, with a search for lower electronic states, 5 runs (104 to 105 atoms): 20 to 829 s each on 16 vCPUs (AMD EPYC, Intel Xeon).", "a search for a fragment's poses with the learned potential PET-MAD (85 atoms): 50 s on 16 vCPUs (AMD EPYC).", "a search for a fragment's poses among spectators with the learned potential PET-MAD (105 atoms): 565 s on 16 vCPUs (AMD EPYC).", "r²SCAN+rVV10 single point on a slab in our DFT code, with a search for lower electronic states, 3 runs (104 to 105 atoms): 154 to 304 s each on 16 vCPUs (AMD EPYC, Intel Xeon).", "optB88-vdW single point on a slab in our DFT code, with a search for lower electronic states, 3 runs (104 to 105 atoms): 44 to 57 s each on 16 vCPUs (AMD EPYC).", "RPBE single point on a slab in our DFT code, with a search for lower electronic states, 3 runs (104 to 105 atoms): 38 to 59 s each on 16 vCPUs (AMD EPYC, Intel Xeon).", "rev-vdW-DF2 force constants of an adsorbate by finite differences in our DFT code (105 atoms): 70 s on 16 vCPUs (AMD EPYC)."]}